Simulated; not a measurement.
{"formula": "Tl3Ca2UTe6", "space_group": "C2/m", "property": "band gap", "method": {"name": "HSE06, without phonons or spin–orbit coupling", "program": "dft", "known_error": "We have no test on such magnets, and in our tests on four magnetic dioxides of actinides HSE06 missed the measured gap by 0.3 eV on average."}, "notes": ["Whether the gap is direct is judged in the zone of the magnetic cell, which is twice as large as the crystal's primitive cell and folds its bands.", "Spin–orbit coupling, which is left out, splits a partly filled f shell, and may change this gap markedly.", "The remaining notes are on the crystal's structure and ground state.", "A partly filled 5f shell has several states in r²SCAN, and a calculation can end in one that is up to 0.1 eV per atom above the lowest, with another gap and another ranking of the magnetic orders.", "The ground state's moments on uranium are the spins alone, without the orbital moments that spin–orbit coupling brings. The real moments on uranium, and their order, may be quite different, or they may vanish.", "r²SCAN+rVV10 can choose the wrong magnetic order, or give one to a crystal that really has none."], "caution": "The crystal's structure or ground state is in some doubt; see the notes after the results.", "structure": {"cell": {"a": 7.75, "b": 13.37, "c": 8.407, "beta": 107.67}, "sites": [["Tl", "2a", 0, 0, 0], ["Tl", "4g", 0, 0.3296, 0], ["Ca", "4h", 0, 0.1656, 0.5], ["U", "2d", 0, 0.5, 0.5], ["Te", "4i", 0.2588, 0, 0.7235], ["Te", "8j", 0.2303, 0.3418, 0.7163]], "relaxed_in": "r²SCAN+rVV10", "starting_structure": "a calculated one from the Alexandria database"}, "values": {"band_gap_eV": 0.59, "gap_type": "indirect", "least_direct_gap_eV": 0.9, "band_gap_with_spin_orbit_eV": null}, "ground_state": {"method": "r²SCAN+rVV10", "program": "dft", "energy_above_hull_meV_per_atom": 8, "band_gap_eV": 0.55, "band_gap_with_spin_orbit_eV": 0.62, "magnetic_order": "antiferromagnetic"}, "notes_on_the_results": {"notes": ["HSE06 with spin–orbit coupling isn't set up here for magnets. The change that the coupling makes in r²SCAN+rVV10 would leave a gap of 0.66 eV, but what it does to this partly filled shell there needn't hold in HSE06.", "The remaining notes are on the crystal's structure and ground state.", "The ground state's band edges weren't searched for again with spin–orbit coupling, so its gap with that may be too wide."]}, "run_times": {"this_property": ["HSE06 single point with band energies, 2 runs (24 atoms, 12 k-points, bands at 8 k-points, spin-polarised): 60 to 74 min each on 32 vCPUs (Intel Xeon).", "PBEsol+U single point, 2 runs (24 atoms, 4 k-points, spin-polarised): 56 s to 5.7 min each on 4 vCPUs (Intel Xeon).", "PBEsol+U search for the lowest filling of the orbitals (24 atoms, 4 k-points, spin-polarised, light settings): 8.4 min on 4 vCPUs (Intel Xeon).", "Together these used 73 vCPU-hours."]}}